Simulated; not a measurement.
{"formula": "NaLa2TaO6", "space_group": "P2_1/c", "property": "electric field gradients and quadrupole couplings", "method": {"name": "r²SCAN", "program": "dft", "known_error": "In our tests on 74 crystals, 83 quadrupole couplings of various elements lay typically 10% from the measured ones, and within 25% four times in five, though small ones can be far off."}, "notes": ["The gradients are for atoms at rest. Vzz is the tensor's principal value of largest size. A coupling is the size of eQVzz/h, for the isotope's tabulated quadrupole moment Q (Stone, IAEA, INDC(NDS)-0833, 2021). A site's number counts its element's sites in the structure's order.", "Spin–orbit coupling is left out, which can move the gradients at and beside Ta. In our tests it moved some heavy elements' by next to nothing, and Bi's in Bi₂Se₃ by over half.", "The remaining notes are on the crystal's structure and ground state.", "In a wide-gap oxide of Ti, V, Nb, Ta, Mo or W, the gap in r²SCAN is typically 0 to 15% below the measured edge of absorption, by our tests."], "caution": "Some of these results are doubtful; see the notes after them.", "values": {"sites": {"Na": {"Vzz_1e21_V_per_m2": -0.33, "asymmetry": 0.68, "Vzz_axis": "at 27° to its shortest bond (to O)", "isotope": "23Na", "quadrupole_coupling_size_MHz": 0.824, "highest_NQR_line_MHz": 0.443}, "La": {"Vzz_1e21_V_per_m2": -13.4, "asymmetry": 0.53, "isotope": "139La", "quadrupole_coupling_size_MHz": 66.6, "highest_NQR_line_MHz": 13.9}, "Ta": {"Vzz_1e21_V_per_m2": -5.91, "asymmetry": 0.99, "isotope": "181Ta", "quadrupole_coupling_size_MHz": 453, "highest_NQR_line_MHz": 86.9}, "O1": {"Vzz_1e21_V_per_m2": 2.13, "asymmetry": 0.21, "isotope": "17O", "quadrupole_coupling_size_MHz": 1.32, "highest_NQR_line_MHz": 0.392}, "O2": {"Vzz_1e21_V_per_m2": 1.72, "asymmetry": 0.76, "isotope": "17O", "quadrupole_coupling_size_MHz": 1.06, "highest_NQR_line_MHz": 0.293}, "O3": {"Vzz_1e21_V_per_m2": 0.62, "asymmetry": 0.15, "isotope": "17O", "quadrupole_coupling_size_MHz": 0.387, "highest_NQR_line_MHz": 0.115}}}, "structure": {"cell": {"a": 5.692, "b": 5.975, "c": 9.882, "beta": 124.32}, "sites": [["Na", "2a", 0, 0, 0], ["La", "4e", 0.2293, 0.0587, 0.7456], ["Ta", "2d", 0.5, 0, 0.5], ["O", "4e", 0.1634, 0.1753, 0.4489], ["O", "4e", 0.2615, 0.7226, 0.4304], ["O", "4e", 0.3884, 0.0521, 0.2718]], "relaxed_in": "r²SCAN", "starting_structure": "a calculated one from the Materials Project"}, "ground_state": {"method": "r²SCAN", "program": "dft", "energy_above_hull_meV_per_atom": 0, "magnetic_order": "none"}, "notes_on_the_results": {"notes": ["Where the asymmetry is near 1, Vzz's sign and axis say little."]}, "run_times": {"this_property": ["r²SCAN single point with electric field gradients (20 atoms, 150 k-points): 10 s on 16 vCPUs (AMD EPYC)."]}}